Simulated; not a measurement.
{"formula": "Y2Au2In", "space_group": "P4/mbm", "property": "electric field gradients and quadrupole couplings", "method": {"name": "r²SCAN", "program": "dft", "known_error": "These runs use's own PAW data, which differ from the ground state's."}, "notes": ["The gradients are for atoms at rest. Vzz is the tensor's principal value of largest size. A coupling is the size of eQVzz/h, for the isotope's tabulated quadrupole moment Q (Stone, IAEA, INDC(NDS)-0833, 2021).", "Spin–orbit coupling is left out, which can move the gradients at and beside Au and In. In our tests it moved some heavy elements' by next to nothing, and Bi's in Bi₂Se₃ by over half."], "caution": "Some of these results are doubtful; see the notes after them.", "values": {"sites": {"Y": {"Vzz_1e21_V_per_m2": 5.03, "asymmetry": 0.83}, "Au": {"Vzz_1e21_V_per_m2": 18.7, "asymmetry": 0.71, "Vzz_axis": "along c", "isotope": "197Au", "quadrupole_coupling_size_MHz": 247, "highest_NQR_line_MHz": 133}, "In": {"Vzz_1e21_V_per_m2": 6.83, "asymmetry": 0.0, "isotope": "115In", "quadrupole_coupling_size_MHz": 127, "highest_NQR_line_MHz": 21.2}}}, "structure": {"cell": {"a": 7.919, "c": 3.731}, "sites": [["Y", "4g", 0.1697, 0.6697, 0], ["Au", "4h", 0.3717, 0.8717, 0.5], ["In", "2b", 0, 0, 0.5]], "relaxed_in": "r²SCAN", "starting_structure": "a calculated one from the Materials Project"}, "ground_state": {"method": "r²SCAN", "program": "dft", "energy_above_hull_meV_per_atom": 0, "magnetic_order": "none"}, "notes_on_the_results": {"notes": ["By Löwdin's projections in the DFT code, Au's d orbitals hold 9.57 electrons, and dxy + dx²−y² − (dxz + dyz)/2 − dz² is 0.00, with z along the axis of Vzz. These counts move charge from anions to cations, so they compare only between sites with like neighbours, and to about 0.03 electron. A positive imbalance makes Vzz more positive, but uneven p orbitals, which aren't counted, often outweigh it.", "The gradient at Au is less sure than the known error says. Those of linear gold(I) were 11 to 38% too small, and those of square-planar gold(III) up to 1.9 mm/s off, most of all where the measured one is near zero.", "At Y and In, a coarser mesh of k-points may change the gradient by up to a quarter, or by 0.04 × 10²¹ V/m² where it is small.", "Where the asymmetry is near 1, Vzz's sign and axis say little."]}, "run_times": {"this_property": ["r²SCAN single point with electric field gradients (10 atoms, 1,782 k-points): 56 s on 4 vCPUs (Intel Xeon).", "r²SCAN single point with electric field gradients on a coarser k-mesh as a check (10 atoms, 792 k-points): 37 s on 4 vCPUs (Intel Xeon).", "r²SCAN single point (10 atoms, 400 k-points): 21 s on 4 vCPUs (AMD EPYC).", "Together these used 7.6 vCPU-minutes."]}}